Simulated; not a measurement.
{"formula": "Y6InS4", "space_group": "Cmcm", "property": "Bader charges", "method": {"name": "r²SCAN, with Bader's analysis of the density", "program": "our DFT code", "known_error": "In our tests on over 100 crystals, our DFT code's and VASP's mean charges of an element differed by 0.01 e in the median, and by about 0.3 e at most, in perchlorates, where our DFT code's match a calculation with all the electrons."}, "notes": ["Sites are numbered by element in the order of the structure's list, and are given only where an element's atoms differ by 0.05 e or more.", "A Bader charge is not an oxidation state: in a salt it's usually smaller, and in an alloy it also counts how the atoms share the space.", "Our own script averages the atoms' charges, and gives any maximum of the density on a bond between two like atoms of a non-metal or metalloid to those atoms.", "Electrons between the atoms, as in an electride, count as an atom's unless the density has a maximum there."], "structure": {"cell": {"a": 3.944, "b": 13.104, "c": 20.087}, "sites": [["Y", "4a", 0, 0, 0], ["Y", "4c", 0, 0.153, 0.25], ["Y", "8f", 0, 0.2708, 0.5846], ["Y", "8f", 0, 0.4597, 0.1588], ["In", "4c", 0, 0.835, 0.25], ["S", "8f", 0, 0.0935, 0.121], ["S", "8f", 0, 0.3623, 0.0391]], "relaxed_in": "r²SCAN", "starting_structure": "a calculated one from the Alexandria database"}, "values": {"mean_charges_e": {"Y": 1.56, "In": -2.19, "S": -1.74}, "charges_of_unlike_sites_e": {"Y1": 1.74, "Y2": 1.36, "Y3": 1.69, "Y4": 1.46}, "mean_basin_volumes_Å3": {"Y": 17.5, "In": 43.9, "S": 27.1}, "electrons_outside_the_atoms_per_formula_unit": 0.23}, "ground_state": {"method": "r²SCAN", "program": "our DFT code", "energy_above_hull_meV_per_atom": 0, "magnetic_order": "none"}, "notes_on_the_results": {"notes": ["The density has maxima away from the nuclei, whose 0.23 electrons per formula unit belong to no atom."]}, "run_times": {"this_property": ["Our DFT code, r²SCAN single point with Bader charges (22 atoms, 216 k-points): 25 s on 16 vCPUs (AMD EPYC)."]}}